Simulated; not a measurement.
{"formula": "Sr2Cu3Si2", "space_group": "C2/m", "property": "electric field gradients and quadrupole couplings", "method": {"name": "r²SCAN", "program": "dft", "known_error": "In our tests on 74 crystals, 83 quadrupole couplings of various elements lay typically 10% from the measured ones, and within 25% four times in five, though small ones can be far off."}, "notes": ["The gradients are for atoms at rest. Vzz is the tensor's principal value of largest size. A coupling is the size of eQVzz/h, for the isotope's tabulated quadrupole moment Q (Stone, IAEA, INDC(NDS)-0833, 2021). A site's number counts its element's sites in the structure's order."], "caution": "Some of these results are doubtful; see the notes after them.", "values": {"sites": {"Sr": {"Vzz_1e21_V_per_m2": 10.2, "asymmetry": 0.46, "isotope": "87Sr", "quadrupole_coupling_size_MHz": 75.4, "highest_NQR_line_MHz": 12.3}, "Cu1": {"Vzz_1e21_V_per_m2": 2.92, "asymmetry": 0.53, "Vzz_axis": "at 79° to its shortest bond (to Si)", "isotope": "63Cu", "quadrupole_coupling_size_MHz": 15.5, "highest_NQR_line_MHz": 8.12}, "Cu2": {"Vzz_1e21_V_per_m2": 2.54, "asymmetry": 0.4, "Vzz_axis": "at 70° to its shortest bond (to Si)", "isotope": "63Cu", "quadrupole_coupling_size_MHz": 13.5, "highest_NQR_line_MHz": 6.93}, "Si": {"Vzz_1e21_V_per_m2": 2.66, "asymmetry": 0.16}}}, "structure": {"cell": {"a": 11.375, "b": 3.981, "c": 7.178, "beta": 122.74}, "sites": [["Sr", "4i", 0.3694, 0, 0.2457], ["Cu", "2a", 0, 0, 0], ["Cu", "4i", 0.1622, 0, 0.415], ["Si", "4i", 0.363, 0, 0.7964]], "relaxed_in": "r²SCAN", "starting_structure": "a calculated one from the Alexandria database"}, "ground_state": {"method": "r²SCAN", "program": "dft", "energy_above_hull_meV_per_atom": 127, "magnetic_order": "none"}, "notes_on_the_results": {"notes": ["By Löwdin's projections, Cu1's d orbitals hold 9.68 electrons, and dxy + dx²−y² − (dxz + dyz)/2 − dz² is −0.10, with z along the axis of Vzz; Cu2's d orbitals hold 9.72 electrons, and dxy + dx²−y² − (dxz + dyz)/2 − dz² is −0.07, with z along the axis of Vzz. These counts move charge from anions to cations, so they compare only between sites with like neighbours, and to about 0.03 electron. A positive imbalance makes Vzz more positive, but uneven p orbitals, which aren't counted, often outweigh it.", "At Sr and Si, a coarser mesh of k-points may change the gradient by up to a quarter, or by 0.04 × 10²¹ V/m² where it is small.", "The remaining notes are on the crystal's structure and ground state.", "The crystal lies 127 meV per atom above another structure of this formula, one from our own calculations in space group R-3m."]}, "run_times": {"this_property": ["r²SCAN single point with electric field gradients, 2 runs (7 atoms): 16 s (1,536 k-points) and 30 s (3,267 k-points) on 16 vCPUs (AMD EPYC).", "r²SCAN single point (7 atoms, 675 k-points): 10 s on 16 vCPUs (AMD EPYC).", "Together these used 15 vCPU-minutes."]}}